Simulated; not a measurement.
{"formula": "Zn4InAs3", "space_group": "R-3m", "property": "Bader charges", "method": {"name": "r²SCAN, with Bader's analysis of the density", "program": "our DFT code", "known_error": "In our tests on over 100 crystals, our DFT code's and VASP's mean charges of an element differed by 0.01 e in the median, and by about 0.3 e at most, in perchlorates, where our DFT code's match a calculation with all the electrons."}, "notes": ["Sites are numbered by element in the order of the structure's list, and are given only where an element's atoms differ by 0.05 e or more.", "A Bader charge is not an oxidation state: in a salt it's usually smaller, and in an alloy it also counts how the atoms share the space.", "Our own script averages the atoms' charges, and gives any maximum of the density on a bond between two like atoms of a non-metal or metalloid to those atoms.", "Electrons between the atoms, as in an electride, count as an atom's unless the density has a maximum there."], "values": {"mean_charges_e": {"Zn": 0.56, "In": 0.57, "As": -0.94}, "charges_of_unlike_sites_e": {"As1": -1.02, "As2": -0.9}, "mean_basin_volumes_Å3": {"Zn": 15.5, "In": 27.4, "As": 26.9}}, "structure": {"cell": {"a": 4.139, "c": 34.349}, "sites": [["Zn", "6c", 0, 0, 0.1976], ["Zn", "6c", 0, 0, 0.4141], ["In", "3a", 0, 0, 0], ["As", "3b", 0, 0, 0.5], ["As", "6c", 0, 0, 0.2694]], "relaxed_in": "r²SCAN", "starting_structure": "a calculated one from the Open Quantum Materials Database"}, "ground_state": {"method": "r²SCAN", "program": "our DFT code", "energy_above_hull_meV_per_atom": 93, "magnetic_order": "none"}, "repeats": [{"of": "Bader's analysis", "report": ["The program critic2 divided VASP's r²SCAN density of our DFT code's structure among the atoms by Bader's method.", "Bader charges, in e, as each element's mean: Zn +0.55, In +0.58 and As −0.93.", "Where an element's atoms differ, their charges by site are: As1 −1.01 and As2 −0.89."]}], "run_times": {"this_property": ["Our DFT code, r²SCAN single point with Bader charges (8 atoms, 675 k-points): 19 s on 4 vCPUs (AMD EPYC)."]}}